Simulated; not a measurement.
{"material": "amorphous SiO₂/largely crystalline HfO₂ with an oxide layer of 50% La and 50% Pm", "family": "dipole layers between amorphous silica and largely crystalline hafnia", "design": {"dopant": "La", "codopant": "Pm", "share": 50}, "added_cations_1e14_per_cm2": {"La": 3.63, "Pm": 3.63}, "method": "Learned potentials made this structure. NEP89 quenched the two films, and PET-MAD relaxed them, and then, with every mass set to 25 u, melted the middle of the stack at 5000 K, held it at 3200 K for 4.5 ps, cooled it to 1400 K in 9 ps and then to 100 K, and relaxed it. r²SCAN in our DFT code at 500 eV (PAW, Γ point, dipole correction) then relaxed it for up to 12 steps, towards 0.12 eV/Å. Atoms tagged 0 stayed where the potentials put them, and those tagged 2 moved as one body. The undoped stacks' and crystalline oxides' values were calculated beforehand in our DFT code, with the same PAW files. A threshold shift is the vacuum step of a blank, which is the same stack with a layer of HfO₂, less this stack's. The learned potential is poor for open 4f shells, so it melted La in place of Pm, and only the DFT relaxation tells the two apart. There Pm is trivalent, with its 4f electrons held in the core, so their levels are left out of the gap.", "check_against_measurements": "This method missed its check: for six elements, differences between mean shifts were 0.32 V off, where 0.25 was allowed and predicting no change gives 0.44. That supports a large change's direction, and not its size. The other quantities are unchecked. No measured shift was compared for Pm.", "limits": "There is no silicon channel, gate metal or fixed charge, and the layer was put at the interface by hand. The potentials have no explicit long-range electrostatics. PET-MAD's energies favour large dipoles more than r²SCAN's do, so it probably exaggerates differences between layers. The slab's free faces can set its gap. The melt's height is fixed by an assumed volume for each oxide, which the added thickness mostly repeats.", "note": "This is one small glass. Its step scatters from glass to glass by 0.6 to 1.2 V, depending on the layer, so only the mean of many is a prediction. A state's shares are as our DFT code divides it among the atoms, and another division would give other shares.", "caution": "Some of these results are doubtful; see the notes after them.", "zero_of_the_shifts": "The blank only adds HfO₂ to HfO₂, which should shift nothing, yet its vacuum step lies 0.26 ± 0.05 V from that of the stack with no layer, for an unknown cause. So the zero of these shifts is unsure by about that much, and those from the blank were mostly more negative than the measured ones.", "threshold_shift_of_all_cells_V": {"mean": -0.675, "standard_error": 0.064, "cells": 128, "mean_from_the_stack_with_no_layer": -0.411}, "r2SCAN": {"vacuum_step_hafnia_less_silica_eV": -0.596, "slab_gap_eV": 4.19, "highest_filled_state_shares": {"O": 0.93, "Si": 0.02, "Hf": 0.0, "Pm": 0.03, "La": 0.02}, "lowest_empty_state_shares": {"O": 0.39, "Si": 0.0, "Hf": 0.6, "Pm": 0.0, "La": 0.01}, "threshold_shift_V": -1.084, "largest_force_left_eV_per_angstrom": 0.304, "dopants": {"La": {"effective_coordination_number": 5.05, "oxygen_bond_angstrom": 2.384, "share_of_its_oxygens_on_Si": 0.45, "share_of_its_oxygens_on_Hf": 0.5}, "Pm": {"effective_coordination_number": 4.42, "oxygen_bond_angstrom": 2.309, "share_of_its_oxygens_on_Si": 0.71, "share_of_its_oxygens_on_Hf": 0.24}}, "Si_O_Si_bridges": 40, "oxygens_on_one_Si": 16, "O_O_bonds": 0}, "structure_from_the_learned_potentials": {"cell_angstrom": [10.5, 10.5, 30.0], "elements": "O O Si O O Si O Si Si O O O Si O O O O O O O O O O Si O O O O O Si Si O Si Si O O O O Si O O O O Si Si O Si Si Si O O Si Si O Si O O O Si O O O Si O Si O O Si O O O Si O O Hf O O O Hf O Hf O O O O O O Hf O O Hf O O O O O Hf O Hf O Hf O Hf O Hf Hf O Hf Hf Hf O Hf O O Hf O O Hf O Hf O Hf O O O O O O O O Hf Hf O Hf O O O O Hf O Hf O O O O Pm O O La O La O La La Pm O Pm O O O O O Pm O", "tags": "10111001000001111011110001100110010111100010001010000010110100100001101012122121121112211211112112221122221222212121212211221221111211122221121211111111111111111111", "positions_angstrom": [[6.854, 7.454, 11.739], [4.267, 9.809, 9.082], [1.99, 9.098, 12.338], [0.284, 2.052, 13.027], [8.66, 2.761, 14.572], [1.011, 0.326, 7.035], [6.202, 9.382, 7.161], [9.398, 9.524, 12.7], [4.406, 6.244, 7.503], [1.91, 1.123, 5.933], [3.037, 5.492, 7.894], [6.726, 3.792, 5.474], [10.164, 8.204, 6.922], [1.205, 6.586, 10.166], [0.452, 9.592, 12.299], [2.068, 7.567, 12.967], [8.826, 0.388, 13.426], [7.624, 4.59, 7.892], [2.452, 9.054, 10.738], [2.903, 5.3, 11.864], [2.924, 10.155, 13.091], [2.919, 1.073, 10.505], [8.337, 10.475, 8.152], [10.288, 6.881, 9.463], [7.386, 8.302, 9.2], [1.95, 4.06, 9.703], [8.53, 9.431, 11.309], [5.408, 3.419, 7.755], [9.9, 5.67, 8.457], [3.192, 6.375, 13.099], [6.12, 7.608, 13.242], [10.489, 1.35, 7.74], [3.357, 1.663, 6.46], [1.563, 5.173, 10.876], [8.288, 2.269, 6.82], [3.037, 3.011, 14.995], [3.156, 5.648, 14.551], [3.837, 0.187, 17.319], [7.927, 8.067, 10.703], [9.252, 4.658, 5.97], [2.946, 2.609, 7.741], [0.332, 9.541, 6.309], [4.628, 7.057, 12.877], [2.288, 4.052, 8.069], [7.985, 3.82, 6.502], [8.599, 2.178, 9.456], [7.529, 2.47, 10.639], [4.647, 9.438, 7.541], [2.751, 10.244, 9.642], [0.233, 6.815, 6.287], [1.908, 10.267, 8.259], [6.268, 4.406, 8.745], [8.918, 1.454, 8.058], [4.84, 5.424, 6.137], [3.072, 4.439, 15.765], [10.433, 8.205, 8.536], [2.51, 8.944, 15.817], [6.659, 3.83, 10.203], [7.622, 9.087, 7.815], [9.154, 6.977, 10.633], [4.16, 0.255, 6.688], [5.475, 5.844, 8.712], [9.212, 2.005, 13.257], [4.175, 7.852, 7.294], [10.364, 5.351, 6.925], [8.543, 8.26, 6.762], [1.026, 4.237, 7.068], [3.382, 9.099, 17.129], [6.052, 9.164, 13.679], [4.233, 2.712, 5.544], [6.563, 1.233, 10.759], [5.255, 3.833, 6.159], [8.092, 6.196, 18.609], [6.642, 0.758, 24.466], [6.954, 2.548, 20.315], [6.645, 4.258, 24.476], [1.391, 0.756, 24.467], [8.035, 0.771, 20.497], [2.687, 9.499, 24.098], [0.218, 0.682, 20.857], [4.408, 4.243, 18.862], [9.412, 2.506, 22.707], [5.532, 0.928, 20.869], [0.639, 4.268, 20.696], [5.586, 6.013, 18.85], [9.084, 7.758, 24.519], [6.69, 6.005, 22.514], [7.787, 2.243, 16.346], [8.102, 2.343, 18.487], [6.687, 9.508, 22.509], [1.435, 6.176, 20.387], [5.137, 9.524, 19.311], [0.087, 9.526, 18.838], [2.733, 7.798, 20.777], [6.691, 2.515, 22.512], [0.405, 4.656, 11.824], [6.987, 5.99, 20.387], [1.439, 6.002, 22.514], [2.689, 2.502, 24.1], [6.643, 7.759, 24.468], [6.843, 9.532, 20.392], [5.488, 4.232, 20.745], [7.938, 9.505, 24.093], [4.159, 9.501, 22.707], [0.025, 0.756, 22.993], [7.94, 2.504, 24.097], [4.588, 7.973, 17.238], [7.939, 6.005, 24.099], [2.688, 6.0, 24.102], [0.024, 7.755, 22.993], [3.832, 7.752, 24.524], [4.304, 0.918, 19.202], [3.837, 4.251, 24.526], [4.443, 4.528, 16.758], [5.273, 7.753, 22.997], [0.163, 7.781, 20.837], [4.162, 6.003, 22.714], [9.345, 0.687, 18.881], [1.391, 7.752, 24.469], [0.028, 4.256, 22.997], [3.094, 5.72, 19.352], [1.482, 9.412, 20.337], [9.084, 0.753, 24.518], [9.41, 9.506, 22.701], [0.331, 6.421, 18.665], [3.832, 0.747, 24.52], [1.442, 2.512, 22.513], [7.943, 9.526, 18.624], [8.094, 4.249, 20.408], [3.073, 2.81, 19.296], [4.216, 7.59, 19.354], [5.278, 4.255, 23.001], [2.591, 8.748, 18.535], [1.42, 2.32, 20.357], [2.695, 0.557, 20.325], [4.164, 2.505, 22.713], [1.437, 9.503, 22.51], [9.087, 4.253, 24.52], [5.273, 0.753, 22.994], [5.541, 7.623, 20.901], [9.281, 7.886, 18.891], [1.394, 4.255, 24.475], [8.006, 7.81, 20.55], [9.412, 6.005, 22.71], [8.366, 2.757, 12.023], [7.984, 9.463, 15.612], [6.395, 1.014, 15.759], [9.066, 0.73, 16.738], [5.066, 10.483, 11.693], [10.245, 5.777, 14.84], [0.94, 7.038, 16.174], [5.565, 2.488, 18.73], [9.561, 4.325, 18.425], [6.555, 6.095, 16.65], [2.357, 2.48, 12.356], [4.499, 1.747, 12.909], [9.109, 5.559, 13.201], [7.742, 4.246, 16.68], [9.114, 8.335, 13.726], [6.869, 6.665, 14.32], [0.245, 2.231, 18.773], [9.177, 7.886, 16.811], [4.149, 0.9, 14.993], [1.836, 4.901, 16.67]]}, "structure_after_r2SCAN": {"cell_angstrom": [10.5, 10.5, 30.0], "elements": "O O Si O O Si O Si Si O O O Si O O O O O O O O O O Si O O O O O Si Si O Si Si O O O O Si O O O O Si Si O Si Si Si O O Si Si O Si O O O Si O O O Si O Si O O Si O O O Si O O Hf O O O Hf O Hf O O O O O O Hf O O Hf O O O O O Hf O Hf O Hf O Hf O Hf Hf O Hf Hf Hf O Hf O O Hf O O Hf O Hf O Hf O O O O O O O O Hf Hf O Hf O O O O Hf O Hf O O O O Pm O O La O La O La La Pm O Pm O O O O O Pm O", "tags": "10111001000001111011110001100110010111100010001010000010110100100001101012122121121112211211112112221122221222212121212211221221111211122221121211111111111111111111", "positions_angstrom": [[6.838, 7.124, 11.518], [4.267, 9.809, 9.082], [1.886, 9.111, 12.394], [0.108, 1.942, 12.839], [8.47, 2.695, 14.474], [1.011, 0.326, 7.035], [6.202, 9.382, 7.161], [9.289, 9.489, 12.802], [4.406, 6.244, 7.503], [1.91, 1.123, 5.933], [3.037, 5.492, 7.894], [6.726, 3.792, 5.474], [10.164, 8.204, 6.922], [1.222, 6.582, 10.112], [0.328, 9.546, 12.344], [1.942, 7.535, 12.842], [8.587, 0.371, 13.33], [7.624, 4.59, 7.892], [2.413, 9.132, 10.801], [2.551, 5.136, 11.865], [2.815, 10.122, 13.234], [2.866, 1.113, 10.451], [8.337, 10.475, 8.152], [10.288, 6.881, 9.463], [7.386, 8.302, 9.2], [1.926, 3.996, 9.668], [8.415, 9.281, 11.42], [5.408, 3.419, 7.755], [9.9, 5.67, 8.457], [3.019, 6.331, 12.906], [5.921, 7.282, 12.899], [10.489, 1.35, 7.74], [3.357, 1.663, 6.46], [1.341, 5.104, 10.748], [8.288, 2.269, 6.82], [2.288, 3.138, 14.415], [3.199, 5.646, 14.347], [2.953, -0.032, 16.748], [7.901, 7.978, 10.674], [9.252, 4.658, 5.97], [2.946, 2.609, 7.741], [0.332, 9.541, 6.309], [4.422, 6.927, 12.377], [2.288, 4.052, 8.069], [7.985, 3.82, 6.502], [8.599, 2.178, 9.456], [7.436, 2.388, 10.566], [4.647, 9.438, 7.541], [2.749, 10.25, 9.645], [0.233, 6.815, 6.287], [1.908, 10.267, 8.259], [6.268, 4.406, 8.745], [8.918, 1.454, 8.058], [4.84, 5.424, 6.137], [2.498, 4.471, 15.333], [10.433, 8.205, 8.536], [1.356, 8.698, 15.438], [6.634, 3.811, 10.197], [7.622, 9.087, 7.815], [9.154, 6.926, 10.614], [4.16, 0.255, 6.688], [5.475, 5.844, 8.712], [9.076, 1.931, 13.2], [4.175, 7.852, 7.294], [10.364, 5.351, 6.925], [8.543, 8.26, 6.762], [1.026, 4.237, 7.068], [2.393, 8.895, 16.608], [5.945, 8.81, 13.425], [4.233, 2.712, 5.544], [6.467, 1.158, 10.618], [5.255, 3.833, 6.159], [7.154, 5.889, 18.303], [5.634, 0.486, 24.002], [5.971, 2.242, 19.876], [5.637, 3.985, 24.012], [0.382, 0.483, 24.003], [7.061, 0.503, 20.119], [1.678, 9.226, 23.634], [-0.76, 0.414, 20.377], [3.475, 3.973, 18.433], [8.404, 2.233, 22.243], [4.53, 0.634, 20.414], [-0.318, 4.0, 20.243], [4.631, 5.771, 18.366], [8.075, 7.485, 24.055], [5.682, 5.732, 22.05], [7.203, 2.06, 15.94], [7.179, 2.047, 18.084], [5.679, 9.235, 22.045], [0.494, 5.915, 19.927], [4.235, 9.263, 18.795], [-0.866, 9.217, 18.373], [1.758, 7.541, 20.275], [5.683, 2.242, 22.048], [0.032, 4.522, 11.378], [5.962, 5.723, 19.958], [0.43, 5.729, 22.05], [1.681, 2.229, 23.636], [5.634, 7.486, 24.004], [5.874, 9.274, 19.944], [4.493, 3.965, 20.288], [6.93, 9.232, 23.629], [3.15, 9.228, 22.243], [-0.984, 0.483, 22.529], [6.931, 2.231, 23.633], [3.56, 7.74, 16.741], [6.931, 5.732, 23.636], [1.679, 5.727, 23.638], [-0.984, 7.482, 22.53], [2.824, 7.479, 24.061], [3.324, 0.612, 18.74], [2.829, 3.978, 24.062], [3.746, 4.069, 16.375], [4.265, 7.48, 22.533], [-0.816, 7.515, 20.385], [3.153, 5.73, 22.25], [8.446, 0.418, 18.543], [0.382, 7.479, 24.006], [-0.981, 3.983, 22.533], [2.159, 5.434, 18.934], [0.528, 9.147, 19.864], [8.075, 0.48, 24.054], [8.402, 9.233, 22.237], [-0.624, 6.154, 18.233], [2.823, 0.474, 24.056], [0.433, 2.239, 22.049], [7.033, 9.291, 18.212], [7.076, 3.949, 20.04], [2.114, 2.533, 18.806], [3.245, 7.345, 18.83], [4.27, 3.982, 22.537], [1.697, 8.66, 18.104], [0.503, 2.057, 19.908], [1.733, 0.304, 19.907], [3.155, 2.232, 22.249], [0.429, 9.23, 22.047], [8.078, 3.98, 24.056], [4.264, 0.48, 22.531], [4.531, 7.362, 20.424], [8.302, 7.597, 18.522], [0.386, 3.982, 24.011], [7.015, 7.557, 20.147], [8.403, 5.732, 22.246], [8.19, 2.716, 11.983], [7.324, 9.296, 15.32], [5.786, 0.941, 15.213], [8.354, 0.48, 16.413], [4.922, 10.618, 11.85], [9.815, 5.59, 14.018], [-0.148, 6.906, 15.625], [4.596, 2.158, 18.298], [8.614, 4.06, 18.183], [5.838, 5.882, 16.22], [2.074, 2.581, 12.079], [4.164, 1.901, 12.81], [8.532, 5.111, 12.546], [6.983, 4.024, 16.316], [8.985, 8.441, 13.959], [6.534, 6.204, 13.9], [-0.672, 1.977, 18.348], [7.957, 7.459, 16.446], [3.546, 1.305, 14.898], [1.263, 5.045, 16.129]]}, "notes_on_the_results": {"known_limit": "Where our DFT code holds a lanthanide's 4f shell in the core, it uses pslibrary's PAW files with an added f projector. That projector was set by agreement with VASP, so a repeat in VASP isn't wholly independent. "}, "run_times": ["melt and quench of 2 cells with the learned potential PET-MAD, 64 runs (164 atoms): 2,078 to 4,706 s each on 4 vCPUs (AMD EPYC, Intel Xeon).", "r²SCAN relaxation in our DFT code, 128 runs (164 atoms): 149 to 1,070 s each on 16 vCPUs (AMD EPYC, Intel Xeon).", "HSE06 single point in our DFT code, 4 runs (164 atoms): 526 to 915 s each on 16 vCPUs (AMD EPYC, Intel Xeon)."]}